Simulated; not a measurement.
{"material": "amorphous SiO₂/largely crystalline HfO₂ with an oxide layer of 75% Be and 25% Mg", "family": "dipole layers between amorphous silica and largely crystalline hafnia", "design": {"dopant": "Be", "codopant": "Mg", "share": 25}, "added_cations_1e14_per_cm2": {"Be": 5.44, "Mg": 1.81}, "method": "Learned potentials made this structure. NEP89 quenched the two films, and PET-MAD relaxed them, and then, with every mass set to 25 u, melted the middle of the stack at 5000 K, held it at 3200 K for 4.5 ps, cooled it to 1400 K in 9 ps and then to 100 K, and relaxed it. r²SCAN at 500 eV (PAW, Γ point, dipole correction) then relaxed it for up to 12 steps, towards 0.12 eV/Å. Atoms tagged 0 stayed where the potentials put them, and those tagged 2 moved as one body. The undoped stacks' and crystalline oxides' values were calculated beforehand in the DFT code, with the same PAW files. A threshold shift is the vacuum step of a blank, which is the same stack with a layer of HfO₂, less this stack's.", "check_against_measurements": "This method missed its check: for six elements, differences between mean shifts were 0.32 V off, where 0.25 was allowed and predicting no change gives 0.44. That supports a large change's direction, and not its size. The other quantities are unchecked. No measured shift was compared for Be.", "limits": "There is no silicon channel, gate metal or fixed charge, and the layer was put at the interface by hand. The potentials have no explicit long-range electrostatics. PET-MAD's energies favour large dipoles more than r²SCAN's do, so it probably exaggerates differences between layers. The slab's free faces can set its gap. The melt's height is fixed by an assumed volume for each oxide, which the added thickness mostly repeats.", "note": "This is one small glass. Its step scatters from glass to glass by 0.6 to 1.2 V, depending on the layer, so only the mean of many is a prediction. A state's shares are as the DFT code divides it among the atoms, and another division would give other shares.", "zero_of_the_shifts": "The blank only adds HfO₂ to HfO₂, which should shift nothing, yet its vacuum step lies 0.26 ± 0.05 V from that of the stack with no layer, for an unknown cause. So the zero of these shifts is unsure by about that much, and those from the blank were mostly more negative than the measured ones.", "threshold_shift_of_all_cells_V": {"mean": 0.016, "standard_error": 0.08, "cells": 127, "mean_from_the_stack_with_no_layer": 0.277}, "r2SCAN": {"vacuum_step_hafnia_less_silica_eV": -3.0, "slab_gap_eV": 3.171, "highest_filled_state_shares": {"O": 0.94, "Si": 0.03, "Hf": 0.0, "Be": 0.02, "Mg": 0.0}, "lowest_empty_state_shares": {"O": 0.39, "Si": 0.0, "Hf": 0.61, "Be": 0.0, "Mg": 0.0}, "threshold_shift_V": 1.31, "largest_force_left_eV_per_angstrom": 0.493, "dopants": {"Be": {"effective_coordination_number": 3.03, "oxygen_bond_angstrom": 1.563, "share_of_its_oxygens_on_Si": 0.71, "share_of_its_oxygens_on_Hf": 0.35}, "Mg": {"effective_coordination_number": 4.1, "oxygen_bond_angstrom": 2.114, "share_of_its_oxygens_on_Si": 0.78, "share_of_its_oxygens_on_Hf": 0.11}}, "Si_O_Si_bridges": 37, "oxygens_on_one_Si": 22, "O_O_bonds": 0}, "structure_from_the_learned_potentials": {"cell_angstrom": [10.5, 10.5, 28.0], "elements": "O O O O O O O O O Si O O Si Si O Si Si Si O O O O O O O Si O O O O O Si O O O O O O O O O O Si Si Si O Si O O O Si O O O Si Si O O Si Si Si O Si O Si Si O O Si O Si Si O Hf O O O O O O O Hf Hf O O O Hf Hf O Hf O O O Hf Hf O Hf O O O Hf O O O O O O Hf O O O O Hf O O Hf O Hf Hf O O O O Hf O Hf O O O O O Hf O Hf Hf O Hf Hf O Hf O Hf O O O Be Mg O O O Be Mg Be O O Be Be O Be O", "tags": "1001000100101011101011011101100011011110001100100000001011101111101100002221211212211121211222111111121212112122211111221221121112222212212221221111111111111111", "positions_angstrom": [[4.808, 3.277, 9.885], [7.977, 2.748, 6.973], [0.426, 9.484, 7.556], [7.243, 2.429, 14.605], [2.584, 2.646, 5.846], [4.185, 0.449, 6.307], [9.515, 9.741, 5.369], [1.551, 5.562, 9.948], [2.039, 4.202, 7.872], [7.746, 1.691, 8.169], [1.576, 0.563, 10.701], [6.371, 1.012, 7.712], [4.622, 1.969, 10.788], [0.568, 9.525, 5.929], [0.873, 5.254, 12.432], [5.218, 4.848, 9.757], [1.383, 6.315, 11.345], [9.56, 9.828, 8.343], [8.416, 0.763, 11.746], [1.297, 8.131, 5.432], [8.522, 6.246, 10.16], [4.437, 0.575, 9.993], [8.597, 4.931, 5.732], [10.391, 9.738, 12.546], [7.582, 2.19, 9.682], [5.686, 3.04, 14.81], [0.085, 3.268, 6.344], [0.097, 7.354, 11.269], [5.177, 5.765, 11.08], [8.351, 9.051, 7.588], [9.152, 0.88, 8.173], [5.559, 10.349, 6.965], [5.717, 4.32, 13.859], [2.656, 7.264, 11.592], [2.138, 6.81, 7.608], [3.295, 2.304, 11.664], [9.834, 9.652, 9.947], [5.945, 1.774, 11.722], [1.976, 3.711, 14.077], [9.245, 4.48, 8.316], [2.243, 1.184, 7.998], [7.773, 6.522, 7.683], [8.94, 7.092, 11.442], [1.908, 1.521, 11.93], [9.147, 3.828, 6.808], [1.614, 5.299, 5.549], [2.272, 4.891, 15.27], [8.038, 7.598, 5.346], [1.598, 0.23, 5.596], [6.657, 4.666, 8.943], [1.607, 3.85, 6.354], [4.051, 5.562, 8.866], [10.165, 6.702, 6.712], [6.602, 9.758, 5.825], [7.482, 2.037, 11.27], [1.216, 6.734, 6.273], [0.646, 2.568, 12.173], [7.404, 0.78, 16.686], [4.339, 9.453, 9.588], [2.69, 1.112, 6.429], [5.3, 8.821, 16.778], [2.715, 9.33, 9.412], [9.184, 9.864, 11.472], [4.841, 8.425, 10.682], [0.6, 3.861, 13.135], [8.066, 5.465, 8.863], [4.4, 8.495, 15.507], [8.048, 3.325, 12.012], [8.619, 6.443, 6.31], [5.19, 9.317, 8.197], [2.451, 5.576, 8.62], [8.099, 9.102, 5.976], [5.615, 3.92, 20.836], [4.146, 7.42, 22.224], [2.85, 2.174, 22.599], [9.705, 3.842, 13.997], [5.292, 9.17, 22.649], [0.838, 5.581, 15.495], [0.574, 9.122, 15.175], [8.145, 3.922, 20.646], [8.499, 6.265, 12.716], [6.732, 5.67, 21.127], [1.481, 2.173, 21.124], [5.998, 3.333, 16.453], [8.982, 5.63, 17.831], [2.061, 9.207, 18.861], [1.482, 9.172, 21.121], [7.657, 4.674, 13.465], [0.043, 2.17, 22.65], [3.249, 0.535, 18.513], [6.935, 8.748, 16.421], [2.851, 9.175, 22.596], [2.849, 5.676, 22.598], [4.145, 0.42, 22.226], [8.796, 3.834, 18.733], [6.978, 2.401, 18.971], [5.542, 3.828, 18.317], [7.315, 9.182, 19.027], [4.051, 5.203, 18.304], [9.961, 10.475, 17.656], [7.693, 7.395, 18.068], [2.895, 7.422, 20.639], [9.434, 7.98, 17.439], [5.29, 5.67, 22.649], [2.116, 0.788, 13.371], [8.1, 5.673, 22.603], [8.694, 3.057, 16.77], [8.162, 0.485, 18.523], [0.365, 3.923, 20.837], [8.752, 10.28, 14.617], [0.366, 7.422, 20.836], [0.044, 9.172, 22.649], [9.396, 7.422, 22.229], [4.079, 2.474, 18.554], [3.372, 5.979, 14.992], [9.611, 4.838, 16.062], [2.36, 7.559, 16.867], [2.431, 1.766, 15.022], [4.144, 3.919, 22.227], [8.146, 0.422, 20.645], [0.315, 3.857, 17.79], [8.102, 2.174, 22.604], [8.147, 7.421, 20.645], [2.364, 3.953, 18.45], [1.728, 5.786, 19.05], [6.733, 2.172, 21.129], [2.146, 0.742, 16.814], [1.665, 2.033, 18.982], [6.821, 5.382, 18.955], [2.895, 0.422, 20.64], [5.617, 0.422, 20.837], [9.398, 0.42, 22.228], [0.367, 0.422, 20.833], [1.48, 5.673, 21.123], [3.261, 7.137, 18.564], [5.292, 2.171, 22.654], [6.733, 9.171, 21.126], [0.286, 1.801, 17.369], [5.619, 7.421, 20.836], [9.395, 3.921, 22.23], [8.101, 9.174, 22.602], [0.652, 8.831, 17.034], [2.893, 3.922, 20.642], [0.042, 5.672, 22.651], [5.212, 7.599, 17.907], [3.358, 7.386, 15.577], [1.483, 9.065, 11.051], [4.396, 2.095, 14.784], [0.35, 1.916, 15.366], [8.244, 8.552, 11.557], [4.308, 7.082, 11.153], [9.095, 1.694, 14.137], [10.083, 9.62, 14.132], [4.753, 10.131, 17.617], [2.614, 3.718, 16.405], [7.408, 2.3, 16.223], [2.227, 0.339, 9.228], [7.98, 5.464, 15.276], [7.757, 10.035, 15.746], [9.504, 1.98, 19.027]]}, "structure_after_r2SCAN": {"cell_angstrom": [10.5, 10.5, 28.0], "elements": "O O O O O O O O O Si O O Si Si O Si Si Si O O O O O O O Si O O O O O Si O O O O O O O O O O Si Si Si O Si O O O Si O O O Si Si O O Si Si Si O Si O Si Si O O Si O Si Si O Hf O O O O O O O Hf Hf O O O Hf Hf O Hf O O O Hf Hf O Hf O O O Hf O O O O O O Hf O O O O Hf O O Hf O Hf Hf O O O O Hf O Hf O O O O O Hf O Hf Hf O Hf Hf O Hf O Hf O O O Be Mg O O O Be Mg Be O O Be Be O Be O", "tags": "1001000100101011101011011101100011011110001100100000001011101111101100002221211212211121211222111111121212112122211111221221121112222212212221221111111111111111", "positions_angstrom": [[4.874, 3.248, 9.901], [7.977, 2.748, 6.973], [0.426, 9.484, 7.556], [7.796, 1.849, 14.535], [2.584, 2.646, 5.846], [4.185, 0.449, 6.307], [9.515, 9.741, 5.369], [1.567, 5.58, 9.958], [2.039, 4.202, 7.872], [7.746, 1.691, 8.169], [1.583, 0.549, 10.591], [6.371, 1.012, 7.712], [4.779, 1.95, 10.824], [0.568, 9.525, 5.929], [1.332, 4.942, 12.481], [5.222, 4.836, 9.753], [1.483, 6.177, 11.437], [9.56, 9.828, 8.343], [8.59, 0.622, 11.809], [1.297, 8.131, 5.432], [8.494, 6.16, 10.241], [4.63, 0.53, 10.085], [8.597, 4.931, 5.732], [10.666, 9.576, 12.394], [7.671, 2.14, 9.736], [6.22, 2.373, 14.76], [0.085, 3.268, 6.344], [0.093, 7.025, 11.568], [5.156, 5.722, 11.092], [8.351, 9.051, 7.588], [9.152, 0.88, 8.173], [5.559, 10.349, 6.965], [6.252, 3.842, 14.105], [2.708, 7.211, 11.653], [2.138, 6.81, 7.608], [3.397, 2.241, 11.658], [9.777, 9.507, 9.912], [6.117, 1.811, 11.777], [2.412, 3.244, 14.054], [9.245, 4.48, 8.316], [2.243, 1.184, 7.998], [7.773, 6.522, 7.683], [8.951, 6.872, 11.594], [2.078, 1.342, 11.865], [9.147, 3.828, 6.808], [1.614, 5.299, 5.549], [2.939, 4.293, 15.257], [8.038, 7.598, 5.346], [1.598, 0.23, 5.596], [6.657, 4.666, 8.943], [1.607, 3.85, 6.354], [4.051, 5.562, 8.866], [10.165, 6.702, 6.712], [6.602, 9.758, 5.825], [7.679, 1.972, 11.333], [1.216, 6.734, 6.273], [0.772, 2.243, 12.414], [8.163, 0.221, 16.619], [4.424, 9.449, 9.617], [2.69, 1.112, 6.429], [5.98, 8.136, 16.61], [2.804, 9.323, 9.44], [9.319, 9.68, 11.463], [4.876, 8.41, 10.729], [0.986, 3.612, 13.268], [8.066, 5.465, 8.863], [5.096, 7.852, 15.32], [8.354, 3.18, 12.153], [8.619, 6.443, 6.31], [5.19, 9.317, 8.197], [2.451, 5.576, 8.62], [8.099, 9.102, 5.976], [6.328, 3.105, 20.741], [4.859, 6.606, 22.128], [3.563, 1.359, 22.504], [10.16, 3.743, 14.224], [6.005, 8.355, 22.554], [1.586, 5.082, 15.647], [1.074, 8.443, 14.838], [8.858, 3.107, 20.551], [8.488, 6.03, 12.874], [7.445, 4.855, 21.032], [2.194, 1.358, 21.029], [6.476, 2.472, 16.415], [9.794, 4.975, 18.218], [2.794, 8.41, 18.807], [2.196, 8.357, 21.026], [8.123, 4.368, 13.797], [0.757, 1.355, 22.555], [3.848, -0.262, 18.382], [7.59, 8.207, 16.247], [3.564, 8.36, 22.501], [3.562, 4.862, 22.502], [4.859, -0.395, 22.131], [9.45, 3.008, 18.627], [7.619, 1.565, 18.922], [6.174, 3.01, 18.285], [8.048, 8.262, 18.828], [4.715, 4.421, 18.216], [10.636, 9.535, 17.469], [8.261, 6.404, 17.71], [3.609, 6.607, 20.544], [10.125, 6.844, 16.847], [6.004, 4.855, 22.554], [2.496, 0.35, 13.112], [8.813, 4.858, 22.508], [9.105, 2.748, 16.696], [8.819, -0.406, 18.403], [1.078, 3.108, 20.742], [9.262, 9.761, 14.483], [1.08, 6.608, 20.741], [0.757, 8.357, 22.554], [10.11, 6.607, 22.134], [4.684, 1.679, 18.5], [4.076, 5.317, 14.928], [10.3, 4.573, 16.307], [3.088, 6.949, 16.727], [2.949, 1.188, 14.839], [4.858, 3.105, 22.132], [8.859, -0.393, 20.549], [0.938, 3.067, 17.624], [8.815, 1.359, 22.509], [8.86, 6.606, 20.55], [3.017, 3.165, 18.335], [2.416, 5.016, 18.926], [7.446, 1.357, 21.034], [2.802, 0.07, 16.616], [2.282, 1.236, 18.868], [7.457, 4.575, 18.815], [3.608, -0.392, 20.545], [6.331, -0.393, 20.742], [10.111, -0.394, 22.132], [1.08, -0.393, 20.738], [2.194, 4.859, 21.028], [3.926, 6.388, 18.437], [6.005, 1.356, 22.558], [7.447, 8.357, 21.031], [0.939, 0.951, 17.218], [6.333, 6.606, 20.741], [10.109, 3.106, 22.135], [8.814, 8.36, 22.507], [1.218, 7.951, 16.646], [3.606, 3.107, 20.547], [0.756, 4.857, 22.556], [5.907, 6.821, 17.656], [4.087, 6.739, 15.455], [1.846, 9.053, 11.219], [4.918, 1.462, 14.544], [0.89, 1.297, 15.268], [8.383, 8.392, 11.742], [4.36, 7.05, 11.17], [9.553, 1.13, 13.814], [10.538, 9.135, 13.938], [5.386, 9.378, 17.52], [3.286, 3.034, 16.288], [8.017, 1.741, 16.156], [2.173, 0.248, 9.144], [8.398, 5.22, 15.822], [8.321, 9.488, 15.619], [10.134, 1.12, 18.782]]}, "run_times": ["melt and quench of 2 cells with the learned potential PET-MAD, 64 runs (160 atoms): 1,995 to 9,053 s each on 4 vCPUs (AMD EPYC, Intel Xeon).", "r²SCAN relaxation, 128 runs (160 atoms): 138 to 1,126 s each on 16 vCPUs (AMD EPYC, Intel Xeon).", "HSE06 single point, 4 runs (160 atoms): 583 to 738 s each on 16 vCPUs (Intel Xeon)."]}